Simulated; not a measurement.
{"formula": "Sc5Se6", "space_group": "C2/m", "property": "orbital make-up of the electronic states", "method": {"name": "r²SCAN, with Löwdin's projections of the states", "program": "our DFT code", "known_error": "In our tests on 61 crystals, our DFT code and VASP agreed within 0.05 eV on a centre and 1 point on a share nine times in ten, but another choice of orbitals often changes a share by 10 to 60% of itself, and typically moves a centre by 0.1 eV, or by 0.3 for an early metal's d and 0.7 for a metal's p."}, "notes": ["Our DFT code projects the states on free atoms' orbitals, made orthogonal by Löwdin's method, and our own script averages over energy, so counts and shares are approximate.", "A shell's centre is the mean energy of the middle 80% of its filled states, over all its element's atoms, and its marks are the means around their 10% and 90% points. Its count includes its share of the bonds, so a formally empty shell has one too.", "Energies are from the Fermi level, and states are counted down to −17 eV. A shell may have gaps between its marks, so its centre is a mean and needn't be a level. Weight in a distant band can pull a mark far out, and the centre too.", "Densities of states are of both spins, and are converged to about 5%, except beside narrow peaks and in dips. Those at the Fermi level are averaged over about 0.1 eV, so beside a steep edge they take in its tail.", "The rest of the states lies in shells that aren't named, such as most elements' outer s, or in no orbital, as between the atoms. Most metals' empty p shells aren't projected on, so their neighbours' counts and shares take in part of that weight.", "The d shell of Sc is wide enough to take in part of the neighbours' states, so its weight in the filled states and at the Fermi level can be too high.", "These states are calculated without spin–orbit coupling, which would split Se 4p."], "values": {"filled_shells": {"Sc 3d": {"electrons_per_atom": 1.8, "centre_eV": null, "lower_mark_eV": null, "upper_mark_eV": -0.2}, "Se 4p": {"electrons_per_atom": 4.7, "centre_eV": -4.57, "lower_mark_eV": -6.1, "upper_mark_eV": -3.2}}, "states_at_the_fermi_level_per_eV_per_atom": 0.48, "mean_states_per_eV_per_atom_in_ranges_from_the_fermi_level": {"−1.5 to 0 eV": 0.18, "−0.3 to 0 eV": 0.42, "0 to 0.3 eV": 0.53, "0 to 1.5 eV": 1.03}, "shares_at_the_fermi_level_percent": {"Sc 3d": 87, "Se 4p": 8, "the rest": 5}, "states_at_the_fermi_level_per_eV_per_atom_of_its_element": {"Sc 3d": 0.93, "Se 4p": 0.067}}, "structure": {"cell": {"a": 6.651, "b": 11.497, "c": 6.654, "beta": 109.53}, "sites": [["Sc", "2a", 0, 0, 0], ["Sc", "4g", 0, 0.3354, 0], ["Sc", "4h", 0, 0.1648, 0.5], ["Se", "4i", 0.2521, 0, 0.7463], ["Se", "8j", 0.2486, 0.3341, 0.7491]], "relaxed_in": "r²SCAN", "starting_structure": "a calculated one from the Alexandria database"}, "ground_state": {"method": "r²SCAN", "program": "our DFT code", "energy_above_hull_meV_per_atom": 0, "magnetic_order": "none"}, "notes_on_the_results": {"notes": ["Part of Sc 3d lies far down, among the s bands, which pull its lower mark down to −9.2 eV, and can pull its centre too, which comes out at −3.54 eV, so neither is given as a value.", "Within 1.5 eV of the Fermi level the density of states, per eV and atom and averaged over about 0.1 eV, is highest (2.07) at the upper end of that range. Unaveraged, it is under 0.002, as in a gap or a very light band, from about −2.17 to −1.22 eV."]}, "run_times": {"this_property": ["Our DFT code, r²SCAN single point with density of states (11 atoms, 294 k-points, 1,584-point k-mesh for the density of states): 48 s on 16 vCPUs (AMD EPYC)."]}}